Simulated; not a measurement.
{"formula": "Sr3ZnON2", "space_group": "P4/mmm", "property": "effective masses", "method": {"name": "r²SCAN without spin–orbit coupling or phonons, as the bare bands' conductivity masses, averaged over each edge's carriers at 300 K", "program": "The DFT code and BoltzTraP2 26.3.1", "known_error": "In our tests against HSE06 with spin–orbit coupling, r²SCAN's mean masses were 8% off for the electrons of 12 semiconductors and 13% off for the holes of nine, which were mostly too light."}, "notes": ["A carrier's mass is the harmonic mean over directions.", "The distance to the next band is the least at one k-point, among the states within 0.1 eV of the edge.", "The remaining notes are on the crystal's structure and ground state.", "The gap in r²SCAN is typically 20 to 30% too narrow, by our tests."], "caution": "Some of these results are doubtful; see the notes after them.", "structure": {"cell": {"a": 3.802, "c": 8.908}, "sites": [["Sr", "1a", 0, 0, 0], ["Sr", "2h", 0.5, 0.5, 0.2751], ["Zn", "1b", 0, 0, 0.5], ["O", "1c", 0.5, 0.5, 0], ["N", "2g", 0, 0, 0.2952]], "relaxed_in": "r²SCAN", "starting_structure": "a calculated one, made by putting other elements into a structure from the Materials Project or the Crystallography Open Database and relaxing it with the learned potential PET-OMat"}, "values": {"electron_mass_mₑ": 1.1, "electron_masses_by_direction_mₑ": {"in the ab plane": 1.2, "along c": 1.0}, "electron_density_of_states_mass_mₑ": 3.2, "effective_density_of_conduction_states_at_300_K_per_cm3": 1.5e+20, "conduction_bottom_at": "A", "distance_to_the_next_conduction_band_eV": 0.0, "hole_mass_mₑ": 0.97, "hole_masses_by_direction_mₑ": {"in the ab plane": 0.72, "along c": 3.5}, "hole_density_of_states_mass_mₑ": 1.8, "effective_density_of_valence_states_at_300_K_per_cm3": 5.9e+19, "valence_top_at": "Z", "distance_to_the_next_valence_band_eV": 0.0}, "ground_state": {"method": "r²SCAN", "program": "dft", "energy_above_hull_meV_per_atom": 10, "magnetic_order": "none"}, "notes_on_the_results": {"notes": ["Two bands meet at the conduction bottom.", "Two bands meet at the valence top.", "HSE06 puts the conduction bottom at Γ, so the electrons' masses may differ from these."]}, "run_times": {"this_property": ["r²SCAN single point with band energies, 4 runs (7 atoms, 72 k-points): from 11 s (bands at 50 k-points) to 30 s (bands at 246 k-points) on 4 vCPUs (AMD EPYC), summing to 92 s.", "r²SCAN single point with band energies, 2 runs (7 atoms, 72 k-points, bands at 320 k-points): 9 to 10 s each on 16 vCPUs (AMD EPYC).", "BoltzTraP2, band interpolation and Boltzmann transport (7 atoms, 4 bands, 750 irreducible k-points): 33 s on 4 vCPUs (AMD EPYC).", "Together these used 13 vCPU-minutes."]}}